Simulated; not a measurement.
{"title": "The residual resistivity of WSi2 (C11b) with vacancies on sites of Si, 5.8 for each 100 of all its sites, which is 9% of its Si sites", "composition, at.%": {"W": 35.4, "Si": 64.6}, "the perfect crystal": "WSi2 (C11b), I4/mmm (139)", "series": ["The residual resistivity of WSi2 (C11b) with vacancies on sites of Si", "The residual resistivity of WSi2 (C11b) with defects, about 6 for each 100 of all the crystal's sites", "The residual resistivity of silicides with vacancies on sites of Si, about 6 for each 100 of all the crystal's sites"], "method": "The Kubo–Greenwood formula, summed by our own script on the levels and velocities of plane-wave PAW DFT in VASP 6.6.1, in r²SCAN, PBEsol and LDA, all on structures that PBEsol relaxed at 400 eV on 2×2×2 k-points. Each method has one self-consistent run on each cell, on 8 other inequivalent k-points, at 400 eV, with a Gaussian smearing of 0.1 eV and the PBE PAW datasets Si and W. The runs have no spin, and no moments were tried. A periodic cell conducts perfectly by itself, so each one's conductivity, as a mean over directions, was summed with an added scattering rate η of 0.1 to 0.5 eV (a Lorentzian's half width), and fitted to 1/(ρ + aη) + cη. The result is the cells' mean ρ, and the extrapolation is our own. The atoms are at rest, so it leaves out phonons, as well as grain boundaries, surfaces, spin–orbit coupling and localisation beyond the cell.", "structures found by": "Three supercells of different shapes each had 63 W and 126 Si sites. In each, 11 random Si atoms were taken out. Each cell was shaken and relaxed on the learned potential PET-MAD, and PBEsol then relaxed its atoms and its cell. The disorder is frozen in, and wasn't annealed. We didn't calculate whether the crystal would hold so much, or would hold it in this form, so a real film may instead have other defects, clusters or a second phase.", "our tests": "We compared about 680 of our results with about 3 defects for each 100 sites, in PBEsol, with the dilute limit by another method and program, which they needn't match exactly. In hosts with ample carriers, about 530 defects with no spin gave a median of 0.99 times that limit, with four fifths between 0.78 and 1.22 times, and all between 0.3 and 2.5. Another 70 weak scatterers, whose limit is under 5 µΩ·cm, gave 0.8 to 2.3 times, and 34 that were run with spin 0.2 to 1.9. In semimetals and other hosts with few carriers, 46 gave 0.1 to 3.3 times. That leaves out the cases that we call unresolved and ten whose guests lay in another place, and no larger amount was compared. The functionals share these errors, so their spread is no bound on them.", "lab check": "This method narrowly passed its lab check on crystals. r²SCAN (or PBEsol, for three with moments) was off by a factor of 1.32 on average, where our limit for passing is 1.35, against the measured residual resistivities of 21 crystals with 2 to 26% of vacancies or solutes. It gave 0.6 to 1.3 times the measured value, but 3.5 times for one nitride whose perfect crystal is unstable. It put in the right order all ten pairs that differ only in amount, and whose measured values differ by over 20%. None had interstitials or exchanged atoms, and none was of NiAl, TiN, Ru, Mo, Rh or Ir.", "doubts": ["Some of these results are doubtful; see the notes after them."], "results": {"r²SCAN": {"the residual resistivity, in µΩ·cm": 160, "the same from each cell alone, µΩ·cm": [149, 175, 157], "the same from η of 0.2 to 0.6 eV, µΩ·cm": 167, "the same for the perfect crystal, which should give zero, µΩ·cm": 1.3, "states at the Fermi level, per eV and atom": 0.37, "the perfect crystal's states there": 0.069}, "PBEsol": {"the residual resistivity, in µΩ·cm": 152, "the same from each cell alone, µΩ·cm": [142, 165, 148], "the same from η of 0.2 to 0.6 eV, µΩ·cm": 158, "the same for the perfect crystal, which should give zero, µΩ·cm": 1.2, "states at the Fermi level, per eV and atom": 0.4, "the perfect crystal's states there": 0.073}, "LDA": {"the residual resistivity, in µΩ·cm": 151, "the same from each cell alone, µΩ·cm": [142, 164, 147], "the same from η of 0.2 to 0.6 eV, µΩ·cm": 158, "the same for the perfect crystal, which should give zero, µΩ·cm": 1.2, "states at the Fermi level, per eV and atom": 0.4, "the perfect crystal's states there": 0.074}}, "the methods' range, as % of their mean": 6, "the resistivity over the number of defects for each 100 of all the sites, µΩ·cm": {"r²SCAN": 27, "PBEsol": 26, "LDA": 26}, "each element's rough share of the states at the Fermi level within the atoms' spheres, in r²SCAN, %": {"W": 91, "Si": 9}, "the relaxed cells, in PBEsol": {"density, g/cm³": 9.89, "the perfect crystal's density, g/cm³": 9.95, "swelling over the perfect crystal with as many sites, % by volume (unsure by 0.5 points or more)": -1.5, "the largest principal strain of any cell against the perfect crystal, at equal volumes, % (unsure by up to 2 points)": 1.8, "rms move of the atoms from their sites, Å": 0.08, "shortest and typical distance from an atom of the first element to the nearest of the second, Å": {"W–W": [2.68, 3.13], "W–Si": [2.46, 2.56], "Si–Si": [2.49, 2.57]}}, "the first cell": {"vectors, Å": [[-11.067, 4.739, 3.945], [6.33, 9.485, 7.901], [1.578, 7.901, -11.844]], "atoms, Å": [["Si", 1.56, 7.89, -9.21], ["Si", 1.65, 7.81, -6.57], ["Si", -1.65, 10.96, -9.26], ["Si", -1.64, 11.07, -6.51], ["Si", -1.57, 4.84, -1.31], ["Si", -1.59, 4.73, 1.33], ["Si", 0.1, 6.32, -5.3], ["Si", 1.56, 11.05, -9.2], ["Si", 1.57, 11.03, -6.56], ["Si", 1.55, 4.81, -1.32], ["Si", 1.57, 4.76, 1.31], ["Si", -6.26, 12.64, -5.25], ["Si", -6.36, 12.58, -2.59], ["Si", -6.33, 6.32, 2.63], ["Si", -4.66, 14.13, -6.55], ["Si", -4.73, 7.9, -1.31], ["Si", -4.76, 7.91, 1.33], ["Si", -3.14, 9.4, -2.68], ["Si", -3.18, 12.61, -2.75], ["Si", -3.16, 6.31, 2.63], ["Si", -1.67, 14.13, -6.55], ["Si", -1.58, 7.94, 1.27], ["Si", -0.07, 9.41, -5.25], ["Si", -0.08, 9.35, -2.62], ["Si", -0.07, 12.62, -5.24], ["Si", -0.03, 12.59, -2.63], ["Si", 0.0, 6.34, 2.64], ["Si", 1.58, 14.2, -6.58], ["Si", 1.51, 7.85, -1.33], ["Si", 1.6, 7.97, 1.33], ["Si", 3.15, 9.41, -5.25], ["Si", 3.14, 9.47, -2.62], ["Si", 3.2, 12.62, -5.25], ["Si", 3.15, 12.63, -2.63], ["Si", 3.15, 6.33, 2.64], ["Si", 4.85, 14.11, -6.53], ["Si", -7.94, 11.06, 1.22], ["Si", -6.32, 15.78, -5.28], ["Si", -6.23, 15.87, -2.59], ["Si", -6.35, 9.49, 2.62], ["Si", -6.32, 9.47, 5.26], ["Si", -4.79, 11.04, -1.31], ["Si", -4.75, 11.05, 1.33], ["Si", -3.16, 15.74, -5.25], ["Si", -3.25, 15.88, -2.59], ["Si", -3.14, 9.49, 2.64], ["Si", -3.17, 9.47, 5.27], ["Si", -1.61, 10.97, -1.33], ["Si", -1.51, 11.06, 1.32], ["Si", -1.58, 7.89, 6.57], ["Si", -0.02, 15.8, -2.63], ["Si", 0.1, 9.58, 2.63], ["Si", 0.03, 9.5, 5.27], ["Si", 1.56, 11.03, -1.23], ["Si", 1.59, 7.9, 6.57], ["Si", 3.17, 15.84, -2.66], ["Si", 3.09, 9.62, 2.62], ["Si", 3.17, 9.48, 5.28], ["Si", 4.77, 11.07, -1.33], ["Si", 4.66, 11.15, 1.33], ["Si", 6.32, 15.76, -5.25], ["Si", 6.32, 15.8, -2.63], ["Si", -6.34, 12.65, 2.64], ["Si", -6.33, 12.68, 5.27], ["Si", -4.73, 14.25, -1.32], ["Si", -4.74, 14.22, 1.31], ["Si", -4.74, 17.38, 1.18], ["Si", -4.74, 11.08, 6.58], ["Si", -3.26, 18.87, -2.6], ["Si", -3.15, 12.65, 2.64], ["Si", -3.15, 12.68, 5.27], ["Si", -1.58, 14.2, -1.33], ["Si", -1.55, 14.23, 1.31], ["Si", -1.61, 17.38, -1.31], ["Si", -1.56, 17.38, 1.31], ["Si", -1.57, 11.07, 6.58], ["Si", -1.53, 11.07, 9.19], ["Si", 0.12, 12.58, 2.62], ["Si", 0.01, 12.67, 5.29], ["Si", 1.58, 14.23, -1.33], ["Si", 1.64, 14.12, 1.31], ["Si", 1.69, 17.49, -1.37], ["Si", 1.62, 17.4, 1.32], ["Si", 1.59, 11.09, 6.68], ["Si", 3.21, 12.75, 5.2], ["Si", 4.74, 14.22, -1.33], ["Si", 4.69, 14.17, 1.35], ["Si", 4.63, 17.49, -1.36], ["Si", -1.64, 7.89, -6.54], ["Si", 4.74, 11.09, 6.57], ["Si", -1.64, 1.58, 1.29], ["Si", 6.32, 12.69, 2.64], ["Si", -0.03, 3.25, -2.62], ["Si", -4.75, 14.27, 6.57], ["Si", -4.75, 14.25, 9.2], ["Si", -3.16, 15.82, 2.62], ["Si", -3.08, 15.92, 5.3], ["Si", -3.15, 12.64, 10.51], ["Si", -7.89, 11.05, -6.59], ["Si", -1.57, 14.3, 6.59], ["Si", -7.91, 4.75, 1.31], ["Si", 0.04, 15.78, 2.62], ["Si", 0.04, 15.86, 5.27], ["Si", -4.68, 10.98, -9.27], ["Si", -4.68, 11.1, -6.51], ["Si", -4.69, 4.8, -1.35], ["Si", -4.73, 4.71, 1.28], ["Si", -3.23, 6.28, -5.27], ["Si", -3.17, 18.96, 2.62], ["Si", -9.35, 9.48, -2.56], ["Si", -9.48, 6.35, 2.62], ["Si", -7.89, 14.21, -6.59], ["Si", -7.92, 7.94, 1.19], ["Si", -6.22, 9.46, -5.26], ["Si", -6.4, 9.43, -2.55], ["W", -11.06, 4.75, 3.94], ["W", -3.12, 3.22, -0.05], ["W", -1.55, 4.96, -3.92], ["W", -0.03, 6.32, -7.9], ["W", -0.01, 3.17, 0.01], ["W", 1.5, 4.79, -3.91], ["W", -6.32, 12.62, -7.91], ["W", -6.3, 6.31, 0.02], ["W", -4.72, 7.89, -3.95], ["W", -3.17, 9.5, -7.83], ["W", -4.74, 4.7, 3.87], ["W", -3.14, 6.35, 0.07], ["W", -1.61, 7.7, -3.98], ["W", -0.01, 9.46, -7.88], ["W", -0.02, 12.61, -7.89], ["W", -0.01, 6.34, 0.09], ["W", 1.57, 7.9, -3.96], ["W", -7.9, 14.22, -3.95], ["W", 3.15, 12.62, -7.89], ["W", 3.17, 6.34, 0.02], ["W", -7.89, 11.04, -4.04], ["W", -7.91, 7.9, 3.94], ["W", -6.27, 9.47, 0.04], ["W", -4.82, 11.02, -3.88], ["W", -4.74, 7.9, 3.95], ["W", -3.18, 9.49, 0.04], ["W", -1.55, 11.0, -3.91], ["W", -1.58, 7.9, 3.95], ["W", -0.01, 9.45, 0.01], ["W", 1.55, 11.03, -3.94], ["W", 1.6, 7.88, 3.96], ["W", 3.17, 9.48, -0.02], ["W", 4.7, 11.02, -3.93], ["W", 4.75, 7.93, 3.94], ["W", -6.29, 12.66, 0.04], ["W", -4.78, 14.22, -3.92], ["W", -6.32, 9.48, 7.8], ["W", -4.74, 11.08, 3.96], ["W", -3.15, 12.62, 0.0], ["W", -1.56, 14.25, -3.92], ["W", -3.16, 9.49, 7.89], ["W", -1.59, 11.08, 3.96], ["W", -0.02, 12.64, -0.02], ["W", 1.57, 14.19, -3.95], ["W", 1.54, 17.34, -3.98], ["W", 1.6, 11.08, 4.08], ["W", 3.17, 12.65, -0.09], ["W", 4.71, 14.25, -3.93], ["W", 3.21, 9.46, 7.86], ["W", 4.76, 11.1, 3.96], ["W", -4.72, 17.41, 3.93], ["W", -4.73, 14.26, 3.96], ["W", -3.12, 15.76, 0.02], ["W", -3.17, 12.65, 7.9], ["W", -1.56, 14.23, 3.94], ["W", 0.04, 15.81, -0.01], ["W", -0.02, 12.71, 7.86], ["W", 1.58, 14.21, 3.94], ["W", 3.16, 15.8, -0.01], ["W", -3.12, 19.0, 0.02], ["W", -3.2, 15.82, 7.92], ["W", -1.54, 17.39, 3.87], ["W", 0.03, 18.97, -0.01]]}, "notes_on_the_results": {"doubts": ["The perfect crystal has few or slow carriers, which so few k-points sample poorly, so with few or weak defects the value may be off severalfold."]}, "run_times": ["relaxations with the learned potential PET-MAD, and not DFT, 4 runs (178 to 189 atoms): 28 to 39 s each on 4 vCPUs (AMD EPYC).", "PBEsol relaxation, in VASP, 5 runs (178 to 189 atoms): 219 to 2,827 s each on 32 vCPUs (AMD EPYC).", "r²SCAN single point with optical matrix elements, in VASP, 6 runs (178 to 189 atoms): 702 to 1,518 s each on 32 vCPUs (AMD EPYC, Intel Xeon).", "PBEsol single point with optical matrix elements, in VASP, 6 runs (178 to 189 atoms): 388 to 1,059 s each on 32 vCPUs (AMD EPYC, Intel Xeon).", "LDA single point with optical matrix elements, in VASP, 6 runs (178 to 189 atoms): 652 to 982 s each on 32 vCPUs (AMD EPYC)."]}